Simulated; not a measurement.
{"formula": "CsSnI2Br", "space_group": "P4/mmm", "property": "spin–orbit splittings at the band edges", "method": {"name": "r²SCAN with spin–orbit coupling", "program": "dft", "known_error": "In our tests on 11 semiconductors with no atom heavier than tellurium, r²SCAN's split-off energies were typically 5% under the measured ones (in Carrier and Wei, arXiv:cond-mat/0403409), while its gaps are usually too narrow, and its spin splittings have had only one test against measurement (Sakano et al., arXiv:1205.3005)."}, "notes": ["The bands, and so the gap, were made self-consistent with spin–orbit coupling, with no atom moved.", "The remaining notes are on the crystal's structure and ground state.", "With spin–orbit coupling a gap in r²SCAN+rVV10 is usually too narrow, so it needn't be nearer the real one than the gap without."], "caution": "The crystal's structure or ground state is in some doubt; see the notes after the results.", "values": {"r²SCAN_gap_without_the_coupling_eV": 0.28, "r²SCAN_gap_with_the_coupling_eV": 0.0}, "measured": ["Measured on CsSnI2Br (phase not stated): optical gap 1.37 eV (Tauc plot)."], "structure": {"cell": {"a": 6.177, "c": 5.751}, "sites": [["Cs", "1a", 0, 0, 0], ["Sn", "1d", 0.5, 0.5, 0.5], ["I", "2e", 0, 0.5, 0.5], ["Br", "1c", 0.5, 0.5, 0]], "relaxed_in": "r²SCAN+rVV10", "starting_structure": "a calculated one, made by putting other elements into a structure from the Materials Project or the Crystallography Open Database and relaxing it with the learned potential PET-OMat"}, "ground_state": {"method": "r²SCAN+rVV10", "program": "dft", "energy_above_hull_meV_per_atom": 25, "magnetic_order": "none"}, "notes_on_the_results": {"notes": ["With the coupling any gap is under 0.05 eV in this functional, so there are no band edges to tell of.", "The remaining notes are on the crystal's structure and ground state.", "The crystal's relaxation began in space group Cm with 5 atoms in the primitive cell, and ended within 0.03 Å of the higher symmetry of space group P4/mmm.", "In r²SCAN+rVV10, a gap as narrow as this crystal's is often half the real one, or less."]}, "run_times": {"this_property": ["r²SCAN single point, 2 runs (5 atoms): 11 s (48 k-points) and 14 s (180 k-points) on 4 vCPUs (Intel Xeon).", "r²SCAN single point with band energies, 3 runs (5 atoms, 96 k-points): from 18 s (bands at 5 k-points) to 43 s (bands at 162 k-points) on 4 vCPUs (Intel Xeon), summing to 85 s.", "r²SCAN+SOC single point with band energies (5 atoms, 75 k-points, with a search for the band edges over many further k-points): 27 s on 16 vCPUs (Intel Xeon).", "Together these used 15 vCPU-minutes."]}}